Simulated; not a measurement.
{"formula": "BaB2Se4", "space_group": "Cc", "property": "point defect", "of": {"defect": "Se vacancy", "site": ["Se", "4a", 0.105, 0.2191, 0.5301]}, "method": {"name": "r²SCAN+rVV10 supercell at one k-point, searched from several starting structures in PBEsol, corrected for its size, and set against HSE06's band edges", "program": "VASP 6.6.1, with our DFT code for the band edges and the permittivity, and pydefect 0.10.1 for the correction", "known_error": "Seven anion vacancies' levels were 0.6 eV from measured ones on average; formation energies were 0.5 eV off for Schottky and Frenkel pairs, nearly all in halides, and a like calculation of neutral oxygen vacancies was 0.8 eV off."}, "notes": ["The remaining notes are on the crystal's structure and ground state.", "The gap in r²SCAN+rVV10 is typically 20 to 30% too narrow, by our tests."], "caution": "Some of these results are doubtful; see the notes after them.", "structure": {"cell": {"a": 6.927, "b": 16.517, "c": 6.38, "beta": 112.34}, "sites": [["Ba", "4a", 0, 0.1556, 0], ["B", "4a", 0.0821, 0.4798, 0.9101], ["B", "4a", 0.3109, 0.1352, 0.588], ["Se", "4a", 0.105, 0.2191, 0.5301], ["Se", "4a", 0.2712, 0.4854, 0.7311], ["Se", "4a", 0.3088, 0.0475, 0.7906], ["Se", "4a", 0.4904, 0.1399, 0.4133]], "relaxed_in": "r²SCAN+rVV10", "starting_structure": "a guess, made by putting other elements into another crystal's structure, and relaxing or resizing it with learned potentials"}, "values": {"host_band_gap_eV": 2.92, "stable_charges": null, "transition_levels": [{"charges": "+2/+1", "above_valence_band_eV": null, "below_conduction_band_eV": null}, {"charges": "+1/0", "above_valence_band_eV": null, "below_conduction_band_eV": null}], "formation_energy_with_fermi_level_at_valence_band_top_eV": {"+2": 0.6, "+1": null, "0": 3.39}, "formation_energy_with_fermi_level_in_mid_gap_eV": null, "growth_for_these_energies": {"favours_the_defect": "most", "chemical_potentials_from_elements_at_0_K_eV": {"Se": -0.17}, "in_equilibrium_with": ["solid BSe from our own calculations", "solid Ba₇B₄Se₁₃ from the Materials Project"]}, "opposite_growth": {"chemical_potentials_from_elements_at_0_K_eV": {"Se": -0.12}, "in_equilibrium_with": ["solid Ba₂B₄Se₁₃ from the Materials Project"], "adds_to_formation_energy_eV": 0.05}, "unpaired_electrons": {"+2": 0, "+1": 1, "0": 0}}, "ground_state": {"method": "r²SCAN+rVV10", "program": "our DFT code", "energy_above_hull_meV_per_atom": 0, "magnetic_order": "none"}, "notes_on_the_results": {"notes": ["Charges from +2 to 0 were calculated, in a supercell of 56 atoms whose images lie 11.7 Å apart. There, at one mean-value k-point, away from Γ, VASP relaxed seven defect structures with PBEsol, and then, with r²SCAN+rVV10, the best at each charge that the defect held. A relaxation stops, often at its first step in the second functional, once it is predicted to gain under 4 meV more in the first or 8 meV in the second, and that gain is counted. One that runs out of steps may have up to 50 meV left. The size correction (after Kumagai and Oba) uses a static permittivity of 9.0 to 10.7 by axis. Of three sites it is on the one that is lowest at a charge of +2, by 0.36 and 0.41 eV in PBEsol. Its other charges were started only there, and on another site its levels may differ. Of the four sites that Se has, only three were calculated.", "Aligned by the mean electrostatic potential, HSE06's valence-band top lies 0.29 eV below r²SCAN+rVV10's, and its conduction-band bottom 0.24 eV above r²SCAN+rVV10's, whose gap is 2.39 eV with the supercell's settings. Unless it is said below, a deep level stays put while those edges move, so its depth changes by that edge's shift.", "At a charge of +1 the hole has a wide orbital made of the band's own states, so that hole's energy is counted from the valence-band top, and moves with it from r²SCAN to HSE06.", "At a charge of +2, its nearest B (at first 1.92 Å away) moves about 0.5 Å outwards. At a charge of +1, with one unpaired electron, one B atom nearby moves 1.4 Å away from the site, and then has 1 B at 1.75 Å and 2 Se at 1.88 to 1.96 Å. At a charge of 0, its nearest B (at first 1.92 Å away) moves about 0.2 Å inwards.", "The following capture's numbers are only for information, and aren't settled, since the energy of one of its two charges isn't. At a charge of 0 the defect can capture a hole from the valence-band top, which frees 1.91 eV. The atoms then rearrange, by 17.0 amu^½ Å in mass-weighted distance, and give 1.40 eV to phonons, so the emission peaks at 0.51 eV. Of that relaxation, 0.21 eV is the correction for the cell's size, mostly for the ions' polarisation beyond it. The motion and its forces are only those within the cell. An atom moves by 1.5 Å or more, so that distance is too long if a like site lies nearer. By the forces that set off that motion, the phonons' mean energy is 35 meV, and so the Huang–Rhys factor is 40. That makes the band 0.52 eV wide at half its height in the cold, and 0.68 eV at 300 K. The two states' parabolas cross 0.05 eV up, which is the classical barrier to capture without light. Any error in HSE06's gap passes into these energies.", "No run was made at a negative charge, since the search stops where PBEsol shows no level of the defect's own for more electrons, so such a state isn't ruled out.", "This method gives each carrier all of its band edge's move from r²SCAN to HSE06, or none of it, though a carrier may really take a part. Carriers in a wide orbital are given all of it, which raises the calculated state by 0.3 eV at a charge of +1, and may be too much. So the energy at a charge of +1 turns on that, and isn't settled. That leaves the list of stable charges and the levels (+2/+1) and (+1/0) unsettled.", "These numbers aren't settled, and are only for information. The charges that came out stable are +2, +1 and 0. With the Fermi level at the valence-band top, the formation energy came out at 1.49 eV at a charge of +1. Counted from the valence-band top, the runs put the level (+2/+1) at 0.88 eV and the level (+1/0) at 1.91 eV. In mid-gap the formation energy came out at 2.95 eV.", "Only the nearest neighbours are listed, so longer bonds may be left out. HSE06 often makes so wide a gap too narrow, by a few tenths of an eV or, in the widest, by over 2 eV, so levels may lie further from one edge or both than is given, and one just inside the true gap may be missed. The edges' error also passes into the formation energies of charged states, and of those with a shallow or localised carrier."]}, "run_times": {"this_property": ["Our DFT code, r²SCAN single point, 2 runs (14 atoms): 16 s (32 k-points) and 33 s (120 k-points) on 4 vCPUs (AMD EPYC).", "Our DFT code, r²SCAN single point with band energies (14 atoms, 32 k-points, bands at 80 k-points): 21 s on 16 vCPUs (AMD EPYC).", "Our DFT code, r²SCAN single point with band energies, 2 runs (14 atoms, 32 k-points): 22 s (bands at 15 k-points) and 26 s (bands at 25 k-points) on 4 vCPUs (AMD EPYC).", "Our DFT code, HSE06 single point with band energies (14 atoms, 32 k-points, bands at 3 k-points): 2.9 min on 16 vCPUs (AMD EPYC).", "Our DFT code, r²SCAN single point with band energies (14 atoms, 60 k-points, bands at 4 k-points): 22 s on 4 vCPUs (AMD EPYC).", "Our DFT code, r²SCAN DFPT Γ-point phonons, permittivity and Born charges with their ground state (14 atoms, 48 k-points, further k-points of its own for the field's response): 75 s on 16 vCPUs (AMD EPYC).", "pydefect, finite-size charge corrections, 14 runs: 2 to 4 s each on 4 vCPUs, summing to 39 s.", "Its runs, timed or not, include those on the perfect crystal, and any on an element, but not those behind its hull of competing phases."]}}